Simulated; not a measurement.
{"formula": "WRuB4", "space_group": "P-6m2", "property": "optical response and colour of a metal", "method": {"name": "r²SCAN", "program": "dft", "known_error": "In our tests on 21 metals, its reflectance near 633 nm missed the measured one by 4 percentage points in the median, but by 19 to 28 in copper, TiN and AuAl₂, and in an earlier test by 38 in VN."}, "notes": ["The spectrum is that of independent particles, without local fields or spin–orbit coupling. The free electrons' damping isn't calculated, but taken as 0.1 eV. The transitions between bands are smeared by 0.1 eV, and their lifetimes, which would smooth peaks and dips, are left out.", "A reflectance is a flat surface's at normal incidence, and the colour is that of its mirror reflection in daylight. They and ε are means over polarisations. The film is free-standing and has that mean ε, and the sunlight is AM1.5G. The sphere is far smaller than the wavelength, and a value for a range is a mean over photon energy. The dip is the lowest clear local minimum from 390 to 750 nm, and its place is only rough.", "The lowest plasmon is taken as the first energy at which ε₁ rises through zero with an ε₂ under 2, or under 5 if that zero is sharp. The strongest peak of energy loss can lie far higher."], "values": {"unscreened_plasma_energy_of_free_electrons_eV": 5.04, "least_unscreened_plasma_energy_over_polarisations_eV": 3.67, "polarisation_of_plasmon_and_onset": "along c", "lowest_plasmon_eV": 7.47, "interband_onset_eV": 0.33, "reflectance_percent": {"450 nm": 46, "550 nm": 42, "633 nm": 41, "650 nm": 41}, "permittivity_at_633_nm": {"ε1": 7.2, "ε2": 13}, "dip_in_reflectance": {"wavelength_nm": 570, "reflectance_percent": 40}, "interband_ε2": {"0.5 eV": 13, "0.75 eV": 44, "1 eV": 38, "1.25 eV": 15, "1.5 eV": 12, "2 eV": 13, "3 eV": 15, "5 eV": 11}, "colour_CIELAB": {"L*": 71, "a*": 0, "b*": -4, "C*": 4}, "sunlight_absorbed_by_an_opaque_piece_percent": 50, "daylight_through_a_10_nm_film_percent": 29, "width_of_hyperbolic_range_eV": 0.0, "absorption_of_a_small_sphere_in_water_um2_per_um3": {"400 to 700 nm": 11, "700 to 1350 nm": 6.6}, "mean_interband_ε2_from_800_to_2500_nm": 27}, "structure": {"cell": {"a": 2.915, "c": 7.488}, "sites": [["W", "1a", 0, 0, 0], ["Ru", "1d", "1/3", "2/3", 0.5], ["B", "2g", 0, 0, 0.3], ["B", "2h", "1/3", "2/3", 0.2087]], "relaxed_in": "r²SCAN", "starting_structure": "a calculated one, made by putting other elements into a structure from the Materials Project or the Crystallography Open Database and relaxing it with the learned potential PET-OMat"}, "ground_state": {"method": "r²SCAN", "program": "dft", "energy_above_hull_meV_per_atom": 44, "magnetic_order": "none"}, "notes_on_the_results": {"notes": ["The free electrons' plasma energy is 5.04 eV (3.7 across c and 7.0 along c). The plasmon is given for light polarised along c, where the crystal conducts best. That polarisation's ε₁ first rises through zero at 1.79 eV, but with an ε₂ of 13 that is too damped to count as a plasmon. The lowest zero that is sharp, or has little loss, is the plasmon at 7.47 eV. By axis, the lowest plasmons are: none under 8 eV (a zero at 0.60 eV is too damped) across c and 7.47 eV (a zero at 1.79 eV is too damped) along c.", "Up to 8 eV, the mean ε₂ of the transitions between bands has local peaks of 51 at 0.8 eV and 18 at 2.7 eV. For light polarised along c, the ε₂ of the transitions between bands first reaches 1 at 0.33 eV. A clear window, in which it stays under 1 just above the plasmon, is looked for only where the plasmon lies under 5 eV.", "At 633 nm, depending on the polarisation, it reflects 39% across c and 46% along c, a contrast of 7 points.", "The absorption of a small sphere of it in water has no strong, clear peak between 0.5 and 5 eV, but rises to 34 μm² per μm³ by 5 eV. The sphere's plasmon needs ε₁ near −3.5 and a small ε₂.", "From 3.30 eV to 6.13 eV, ε₁ is negative for one polarisation and positive for another, and that is the widest of several such stretches. But to count as hyperbolic it has to be larger in size than ε₂ in both, and no such range is 0.05 eV wide. Within that stretch it comes nearest at 4.73 eV, where ε is 6.6 + 11i across c and −7.2 + 12i along c.", "The remaining notes are on the crystal's structure and ground state.", "The crystal lies 44 meV per atom above another structure of this formula, one from our own calculations in space group Pmma."]}, "run_times": {"this_property": ["r²SCAN single point with independent-particle optics (6 atoms, 1,350 k-points, 52 bands, k·p interpolation between the k-points): 37 s on 4 vCPUs (AMD EPYC)."]}}